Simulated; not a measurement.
{"formula": "Zr3TiN4", "space_group": "R-3m", "property": "pair of antisites", "of": {"defect": "Ti and Zr on each other's sites", "charge": 0}, "method": {"name": "r²SCAN supercell, relaxed in a fixed cell", "program": "dft", "known_error": "It wasn't checked against measurement; in our tests larger cells changed it by up to 0.52 eV, and may change it by more where the two atoms aren't neighbours or leave their sites."}, "notes": ["Two nearby atoms of unlike elements, from among Ti and Zr, were exchanged in a supercell of 72 atoms that repeats every 9.6 Å, and all atoms were relaxed in the fixed cell.", "An element's sites are numbered in the order in which the structure lists them."], "values": {"energy_to_exchange_two_nearby_atoms_eV": 0.14}, "structure": {"cell": {"a": 3.188, "c": 31.149}, "sites": [["Zr", "3a", 0, 0, 0], ["Zr", "6c", 0, 0, 0.2471], ["Ti", "3b", 0, 0, 0.5], ["N", "6c", 0, 0, 0.1288], ["N", "6c", 0, 0, 0.3766]], "relaxed_in": "r²SCAN", "starting_structure": "a calculated one from the Alexandria database"}, "ground_state": {"method": "r²SCAN", "program": "dft", "energy_above_hull_meV_per_atom": 48, "magnetic_order": "none"}, "notes_on_the_results": {"notes": ["The cheapest pair is Ti–Zr2 (3.11 Å), whose exchange takes 0.14 eV.", "The mean distance to the atoms that were nearest to each site goes from 2.19 to 2.24 Å with Zr on Ti's site (6 N) and from 2.27 to 2.22 Å with Ti on Zr2's site (6 N).", "A learned potential (PET-OMat) gave DFT its first guesses, and found no other low minimum by pushing the atoms around this pair, leaving aside any in which it goes back. Also relaxed: Ti–Zr1 (5.51 Å), 0.01 eV higher."]}, "run_times": {"this_property": ["The learned potential PET-OMat, relaxations of a supercell with an antisite pair (72 atoms, 2 defect positions): 25 s on 16 vCPUs (AMD EPYC).", "r²SCAN relaxation in a fixed cell, 2 runs (72 atoms, 24 k-points, 4 steps): 44 to 47 s each on 16 vCPUs (AMD EPYC).", "r²SCAN relaxation in a fixed cell (72 atoms, 24 k-points, 4 steps): 4 s on one H100 GPU.", "r²SCAN single point, 2 runs: 14 s (8 atoms, 216 k-points) and 3.9 min (72 atoms, 24 k-points, spin-polarised) on 4 vCPUs (Intel Xeon 6975P-C).", "r²SCAN single point (72 atoms, 24 k-points, spin-polarised): 63 s on 16 vCPUs (AMD EPYC).", "r²SCAN single point, 5 runs: from 4 s (8 atoms, 1,620 k-points) to 7 s (72 atoms, 180 k-points) on one H100 GPU, summing to 28 s.", "Together these used 64 vCPU-minutes and 32 s of an H100.", "Its runs, timed or not, include those on the perfect crystal."]}}